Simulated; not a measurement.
{"material": "Ni₂In₃ on α-Ga₂O₃(0001)", "family": "contacts to zinc oxide and gallium oxide", "design": {"semiconductor": "alpha-Ga2O3", "face": "(0001)", "contact": "Ni2In3"}, "name": "Ni₂In₃ on α-Ga₂O₃(0001)", "semiconductor": "alpha-Ga2O3", "semiconductor_face": "(0001)", "contact": "Ni2In3", "contact_structure": "relaxed from COD 1538148", "contact_space_group": "P-3m1", "spin": "none, so any magnetic order is left out", "terminating_element": null, "segregated_element": null, "method": "Periodic cells of alternating semiconductor and contact, each with two interfaces and its own orientation of the contact, which takes the strain. The learned potential PET-MAD chose each cell's endings and arrangement. Our DFT code then relaxed all but the semiconductor's middle in r²SCAN (PAW, 480 eV). A barrier joins r²SCAN's Fermi level to the bulk's HSE06 band edges through the electrostatic potential in that middle, with spin–orbit coupling in the valence edge. It and the interface energy are means of the cell's two interfaces. The interface energy is against the bulk semiconductor and the strained contact, whose strain energy is the learned potential's, at the chemical potentials given, which are in the middle of any range that is left free, and against the pure element for any added atoms. That with no reservoir has each cell at the potentials that favour it least, of those that the two crystals allow. A relaxation has settled once its forces are under 0.12 eV/Å and the next step promises under 0.03 eV, or once they are under 0.35 eV/Å and two steps have gained under 0.03 eV.", "check_against_measurements": {"summary": "This method failed its comparison with measurements on such contacts. Against published electron barriers of 28 contacts on ZnO and β-Ga₂O₃, it was 0.57 eV off (root mean square), and 0.28 eV too low on average. The difference between two contacts was 0.75 eV off, which is worse than the 0.25 eV of predicting none, as it makes barriers vary with the metal far more than measured ones do. Compounds and interface energies are unchecked. That comparison came before the search was made to favour stoichiometric faces, and a rerun of most of its cases was still worse than predicting none. The calculated gaps of ZnO and β-Ga₂O₃ are only 2.50 and 4.19 eV, against a measured 3.35 (as quoted in Allen's thesis, University of Canterbury, 2008) and 4.88 (as quoted by Mock et al., Physical Review B 96, 245205, 2017), so hole barriers are probably too low. So these values are this method's, and aren't known to be a real contact's.", "properties": {}}, "notes": ["every interface is clean and at 0 K; the search lets the outer 3 to 4 Å of each crystal mix, which for a reactive metal can take up most or all of the contact, as that may be only 11 Å thick", "the search is short and can miss the lowest arrangement, and the barriers have no image lowering or band bending", "the k-mesh is shifted to leave out the zone's centre, so states at a band's very edge aren't sampled; a negative barrier means that the Fermi level lies in the band, and its size is rough", "VASP supplied the band edges' small steps from the k-mesh to the true extrema, and the spin–orbit shift", "in choosing the cells, any more or less O than a stoichiometric face has was priced at whichever end of the semiconductor's range of chemical potentials favours it least"], "electron_barrier_eV": 1.45, "hole_barrier_eV": 3.17, "hse06_band_gap_eV": 4.62, "interface_energy_J_per_m2": 1.32, "interface_energy_with_no_reservoir_J_per_m2": 1.45, "values_are": "means over the cells", "cells_without_a_result": 0, "barrier_standard_error_eV": 0.19, "barrier_standard_error_is": "from the 0.27 eV by which such a contact's cells usually scatter", "chemical_potentials_against_the_elements_eV": {"Ga": -2.59, "O": -1.72, "Ni": -0.28, "In": -0.19}, "cells": [{"contact_face": "(10-10)", "contact_strains_percent": [-1.6, -5.7], "area_angstrom2": 43.0, "formula": "Ga40In26Ni16O60", "electron_barrier_eV": 1.37, "hole_barrier_eV": 3.25, "interface_energy_J_per_m2": 1.15, "k_mesh": [6, 4, 1], "largest_force_eV_per_angstrom": 0.098, "relaxation_settled": true, "thickest_mixed_layer_angstrom": 0.0, "contact_atoms": 42, "contact_atoms_over_3.6_angstrom_from_the_semiconductors": 32, "structure_from_the_learned_potential": {"lattice_angstrom": [[4.984, 0.0, 0.0], [0.0, 8.633, 0.0], [-0.503, 4.05, 40.291]], "species": ["Ni", "Ni", "In", "In", "In", "In", "Ni", "Ni", "In", "In", "In", "Ga", "Ga", "O", "O", "O", "O", "O", "O", "Ga", "Ga", "Ga", "Ga", "O", "O", "O", "O", "O", "O", "Ga", "Ga", "Ga", "Ga", "O", "O", "O", "O", "O", "O", "Ga", "Ga", "Ga", "Ga", "O", "O", "O", "O", "O", "O", "Ga", "Ga", "Ga", "Ga", "O", "O", "O", "O", "O", "O", "Ga", "Ga", "Ga", "Ga", "O", "O", "O", "O", "O", "O", "Ga", "Ga", "Ga", "Ga", "O", "O", "O", "O", "O", "O", "Ga", "Ga", "Ga", "Ga", "O", "O", "O", "O", "O", "O", "Ga", "Ga", "Ga", "Ga", "O", "O", "O", "O", "O", "O", "Ga", "Ga", "Ga", "Ga", "O", "O", "O", "O", "O", "O", "Ga", "Ga", "In", "In", "In", "Ni", "Ni", "In", "In", "In", "In", "Ni", "Ni", "Ni", "Ni", "In", "In", "In", "In", "In", "In", "Ni", "Ni", "Ni", "Ni", "In", "In", "In", "In", "In", "In", "Ni", "Ni"], "cartesian_positions_angstrom": [[0.774, 2.654, -14.558], [0.851, 6.958, -14.506], [3.317, 6.963, -14.33], [3.265, 2.654, -14.254], [1.223, 0.566, -13.121], [1.061, 4.748, -13.065], [4.782, 2.609, -12.028], [2.195, 6.898, -11.958], [4.712, 7.368, -11.405], [3.444, 4.655, -11.309], [2.65, 1.512, -10.729], [0.047, 2.893, -9.695], [2.391, 7.151, -9.619], [4.1, 4.442, -9.089], [4.229, 7.206, -9.072], [1.702, 0.17, -9.039], [1.777, 2.805, -9.027], [4.045, 1.454, -8.934], [1.536, 5.694, -8.918], [0.005, 0.027, -8.08], [2.483, 4.32, -8.042], [4.98, 5.774, -7.743], [2.498, 1.444, -7.592], [0.755, 7.327, -6.775], [0.942, 4.322, -6.757], [3.295, 5.648, -6.761], [0.774, 1.333, -6.744], [3.242, 3.004, -6.729], [3.455, 0.01, -6.736], [0.002, 2.892, -5.894], [2.489, 7.186, -5.913], [4.982, -0.006, -5.288], [2.492, 4.317, -5.28], [1.736, 8.503, -4.496], [4.227, 1.57, -4.497], [1.512, 2.879, -4.489], [4.226, 4.187, -4.486], [1.734, 5.886, -4.506], [4.004, 7.191, -4.492], [2.492, 1.439, -3.657], [0.0, 5.755, -3.657], [0.0, 2.878, -3.064], [2.492, 7.194, -3.064], [0.757, 4.445, -2.24], [3.249, 2.75, -2.24], [0.979, 1.439, -2.24], [3.249, 0.128, -2.24], [0.757, 7.066, -2.24], [3.471, 5.755, -2.24], [2.492, 4.316, -1.417], [0.0, 0.0, -1.417], [2.492, 1.439, -0.823], [0.0, 5.755, -0.823], [4.228, 1.311, 0.0], [1.736, 3.006, 0.0], [4.005, 4.316, 0.0], [1.736, 5.627, 0.0], [4.228, 7.322, 0.0], [1.513, 8.633, 0.0], [0.0, 2.878, 0.823], [2.492, 7.194, 0.823], [2.492, 4.316, 1.417], [4.984, 8.633, 1.417], [3.249, 5.884, 2.24], [0.757, 4.188, 2.24], [3.471, 2.878, 2.24], [0.757, 1.567, 2.24], [3.249, 8.505, 2.24], [0.979, 7.194, 2.24], [0.0, 5.755, 3.064], [2.492, 1.439, 3.064], [0.0, 2.878, 3.657], [2.492, 7.194, 3.657], [1.732, 2.745, 4.497], [4.232, 4.445, 4.494], [1.515, 5.758, 4.495], [4.225, 7.064, 4.497], [1.738, 0.128, 4.499], [4.009, 1.44, 4.496], [2.494, 4.316, 5.294], [4.983, 8.63, 5.304], [0.001, 5.758, 5.9], [2.495, 1.437, 5.902], [3.252, 3.005, 6.73], [0.982, 4.316, 6.731], [0.757, 7.325, 6.742], [3.476, 8.636, 6.739], [3.251, 5.625, 6.742], [0.761, 1.307, 6.755], [0.003, 2.879, 7.52], [2.495, 7.199, 7.53], [2.492, 4.302, 8.13], [0.005, 0.01, 8.154], [4.238, 4.19, 8.971], [4.025, 7.184, 8.98], [1.723, 5.862, 8.989], [4.183, 1.548, 9.008], [1.554, 2.875, 9.003], [1.739, 8.5, 9.02], [4.982, 5.75, 9.831], [2.497, 1.422, 9.98], [0.01, 2.877, 10.284], [2.491, 7.167, 10.321], [0.962, 1.505, 11.16], [3.437, 5.739, 11.177], [0.719, 4.39, 11.271], [0.794, 7.023, 11.282], [3.25, -0.012, 11.314], [3.38, 2.751, 11.338], [0.104, 0.045, 11.846], [2.449, 4.302, 11.934], [4.826, 5.691, 12.97], [4.04, 2.532, 13.548], [2.77, 8.449, 13.64], [0.305, 0.286, 14.188], [2.7, 4.576, 14.272], [1.432, 2.438, 15.304], [1.271, 6.617, 15.36], [4.219, 4.526, 16.499], [4.169, 0.221, 16.562], [1.652, 0.229, 16.745], [1.727, 4.532, 16.799], [0.337, 2.407, 17.9], [0.32, 6.675, 17.928], [2.818, 2.359, 18.096], [2.804, 6.712, 18.075], [0.978, 4.533, 19.302], [0.94, 0.226, 19.279], [4.23, 2.387, 20.624], [4.225, 6.687, 20.603], [1.719, 2.373, 20.659], [1.712, 6.703, 20.651], [0.286, 4.53, 21.881], [0.279, 0.227, 21.873], [2.756, 4.544, 21.93], [2.752, 0.214, 21.904], [1.022, 6.7, 23.229], [1.051, 2.372, 23.25], [4.178, 4.523, 24.454], [4.163, 0.237, 24.433], [1.679, 4.56, 24.605], [1.662, 0.194, 24.636]]}, "structure_relaxed_in_r2scan": {"lattice_angstrom": [[4.984, 0.0, 0.0], [0.0, 8.633, 0.0], [-0.503, 4.011, 40.306]], "species": ["Ni", "Ni", "In", "In", "In", "In", "Ni", "Ni", "In", "In", "In", "Ga", "Ga", "O", "O", "O", "O", "O", "O", "Ga", "Ga", "Ga", "Ga", "O", "O", "O", "O", "O", "O", "Ga", "Ga", "Ga", "Ga", "O", "O", "O", "O", "O", "O", "Ga", "Ga", "Ga", "Ga", "O", "O", "O", "O", "O", "O", "Ga", "Ga", "Ga", "Ga", "O", "O", "O", "O", "O", "O", "Ga", "Ga", "Ga", "Ga", "O", "O", "O", "O", "O", "O", "Ga", "Ga", "Ga", "Ga", "O", "O", "O", "O", "O", "O", "Ga", "Ga", "Ga", "Ga", "O", "O", "O", "O", "O", "O", "Ga", "Ga", "Ga", "Ga", "O", "O", "O", "O", "O", "O", "Ga", "Ga", "Ga", "Ga", "O", "O", "O", "O", "O", "O", "Ga", "Ga", "In", "In", "In", "Ni", "Ni", "In", "In", "In", "In", "Ni", "Ni", "Ni", "Ni", "In", "In", "In", "In", "In", "In", "Ni", "Ni", "Ni", "Ni", "In", "In", "In", "In", "In", "In", "Ni", "Ni"], "cartesian_positions_angstrom": [[0.769, 2.677, -14.553], [0.853, 6.985, -14.523], [3.324, 6.989, -14.328], [3.259, 2.685, -14.247], [1.227, 0.58, -13.124], [1.081, 4.783, -13.068], [4.815, 2.63, -12.052], [2.231, 6.939, -11.969], [4.745, 7.367, -11.39], [3.457, 4.663, -11.305], [2.642, 1.524, -10.751], [0.055, 2.877, -9.692], [2.387, 7.161, -9.621], [4.115, 4.428, -9.056], [4.217, 7.187, -9.024], [1.691, 0.165, -8.996], [1.781, 2.801, -8.994], [4.039, 1.439, -8.927], [1.548, 5.703, -8.887], [-0.002, 0.02, -8.065], [2.488, 4.319, -8.032], [4.979, 5.771, -7.738], [2.494, 1.439, -7.598], [0.749, 7.322, -6.741], [0.945, 4.323, -6.733], [3.297, 5.637, -6.728], [0.77, 1.33, -6.721], [3.239, 2.998, -6.708], [3.454, 0.013, -6.71], [0.0, 2.89, -5.893], [2.488, 7.184, -5.912], [4.983, -0.007, -5.287], [2.491, 4.317, -5.281], [1.733, 8.501, -4.477], [4.23, 1.567, -4.479], [1.512, 2.882, -4.473], [4.224, 4.186, -4.469], [1.736, 5.885, -4.488], [4.002, 7.194, -4.474], [2.492, 1.439, -3.657], [0.0, 5.755, -3.657], [0.0, 2.878, -3.064], [2.492, 7.194, -3.064], [0.757, 4.445, -2.24], [3.249, 2.75, -2.24], [0.979, 1.439, -2.24], [3.249, 0.128, -2.24], [0.757, 7.066, -2.24], [3.471, 5.755, -2.24], [2.492, 4.316, -1.417], [0.0, 0.0, -1.417], [2.492, 1.439, -0.823], [0.0, 5.755, -0.823], [4.228, 1.311, 0.0], [1.736, 3.006, 0.0], [4.005, 4.316, 0.0], [1.736, 5.627, 0.0], [4.228, 7.322, 0.0], [1.513, 8.633, 0.0], [0.0, 2.878, 0.823], [2.492, 7.194, 0.823], [2.492, 4.316, 1.417], [4.984, 8.633, 1.417], [3.249, 5.884, 2.24], [0.757, 4.188, 2.24], [3.471, 2.878, 2.24], [0.757, 1.567, 2.24], [3.249, 8.505, 2.24], [0.979, 7.194, 2.24], [0.0, 5.755, 3.064], [2.492, 1.439, 3.064], [0.0, 2.878, 3.657], [2.492, 7.194, 3.657], [1.735, 2.746, 4.482], [4.23, 4.447, 4.478], [1.514, 5.756, 4.479], [4.228, 7.064, 4.481], [1.736, 0.13, 4.482], [4.008, 1.439, 4.482], [2.494, 4.317, 5.296], [4.984, 8.631, 5.305], [0.001, 5.759, 5.9], [2.495, 1.438, 5.904], [3.254, 3.011, 6.71], [0.983, 4.314, 6.711], [0.759, 7.328, 6.72], [3.478, 8.633, 6.716], [3.247, 5.628, 6.718], [0.757, 1.311, 6.73], [0.002, 2.88, 7.521], [2.495, 7.202, 7.528], [2.494, 4.307, 8.131], [0.007, 0.014, 8.155], [4.24, 4.2, 8.946], [4.025, 7.183, 8.949], [1.724, 5.868, 8.96], [4.18, 1.56, 8.968], [1.549, 2.874, 8.973], [1.746, 8.507, 8.981], [4.985, 5.758, 9.839], [2.498, 1.427, 9.977], [0.005, 2.879, 10.272], [2.497, 7.176, 10.306], [0.946, 1.495, 11.127], [3.438, 5.758, 11.168], [0.713, 4.396, 11.236], [0.804, 7.032, 11.234], [3.262, 0.011, 11.263], [3.363, 2.768, 11.297], [0.108, 0.036, 11.859], [2.439, 4.319, 11.934], [4.831, 5.679, 12.992], [4.026, 2.533, 13.544], [2.734, 8.463, 13.632], [0.265, 0.254, 14.206], [2.668, 4.564, 14.295], [1.416, 2.412, 15.307], [1.27, 6.614, 15.362], [4.226, 4.51, 16.488], [4.161, 0.207, 16.566], [1.648, 0.21, 16.761], [1.732, 4.519, 16.792], [0.347, 2.392, 17.888], [0.33, 6.664, 17.915], [2.827, 2.353, 18.086], [2.81, 6.686, 18.074], [0.984, 4.52, 19.297], [0.946, 0.214, 19.286], [4.229, 2.371, 20.628], [4.22, 6.681, 20.612], [1.717, 2.361, 20.66], [1.705, 6.688, 20.666], [0.293, 4.52, 21.878], [0.28, 0.215, 21.883], [2.761, 4.527, 21.932], [2.752, 0.205, 21.914], [1.015, 6.689, 23.247], [1.049, 2.36, 23.257], [4.172, 4.522, 24.47], [4.154, 0.219, 24.456], [1.668, 4.544, 24.631], [1.65, 0.183, 24.659]]}}, {"contact_face": "(0001)", "contact_strains_percent": [-1.6, -1.6], "area_angstrom2": 64.5, "formula": "Ga54In37Ni19O81", "electron_barrier_eV": 1.53, "hole_barrier_eV": 3.09, "interface_energy_J_per_m2": 1.48, "rough_electron_barriers_at_the_semiconductors_upper_and_lower_faces_from_the_field_in_its_middle_eV": [1.46, 1.6], "k_mesh": [4, 4, 1], "largest_force_eV_per_angstrom": 0.091, "relaxation_settled": true, "thickest_mixed_layer_angstrom": 0.0, "contact_atoms": 56, "contact_atoms_over_3.6_angstrom_from_the_semiconductors": 43, "structure_from_the_learned_potential": {"lattice_angstrom": [[0.0, 8.633, 0.0], [-7.476, -4.317, 0.0], [-1.508, -0.91, 37.455]], "species": ["Ni", "Ni", "Ni", "Ni", "In", "In", "In", "In", "In", "In", "In", "In", "In", "Ga", "Ga", "Ga", "O", "O", "O", "O", "O", "O", "O", "O", "O", "Ga", "Ga", "Ga", "Ga", "Ga", "Ga", "O", "O", "O", "O", "O", "O", "O", "O", "O", "Ga", "Ga", "Ga", "Ga", "Ga", "Ga", "O", "O", "O", "O", "O", "O", "O", "O", "O", "Ga", "Ga", "Ga", "Ga", "Ga", "Ga", "O", "O", "O", "O", "O", "O", "O", "O", "O", "Ga", "Ga", "Ga", "Ga", "Ga", "Ga", "O", "O", "O", "O", "O", "O", "O", "O", "O", "Ga", "Ga", "Ga", "Ga", "Ga", "Ga", "O", "O", "O", "O", "O", "O", "O", "O", "O", "Ga", "Ga", "Ga", "Ga", "Ga", "Ga", "O", "O", "O", "O", "O", "O", "O", "O", "O", "Ga", "Ga", "Ga", "Ga", "Ga", "Ga", "O", "O", "O", "O", "O", "O", "O", "O", "O", "Ga", "Ga", "Ga", "Ga", "Ga", "Ga", "O", "O", "O", "O", "O", "O", "O", "O", "O", "Ga", "Ga", "Ga", "In", "In", "In", "In", "Ni", "Ni", "Ni", "In", "In", "In", "In", "In", "In", "In", "In", "Ni", "Ni", "Ni", "Ni", "In", "In", "In", "In", "Ni", "Ni", "Ni", "Ni", "In", "In", "In", "In", "In", "In", "In", "In", "Ni", "Ni", "Ni", "Ni", "In", "In", "In", "In"], "cartesian_positions_angstrom": [[-4.985, 5.76, -15.042], [-1.241, 3.619, -14.787], [-1.236, -0.73, -14.786], [-5.004, 1.442, -14.782], [-7.481, 1.44, -13.705], [-3.692, 3.925, -13.669], [-4.051, -0.83, -13.662], [-7.22, -3.08, -13.658], [-1.588, 7.713, -12.199], [-0.914, 3.408, -12.194], [-5.0, 1.841, -12.191], [-4.98, -2.878, -10.847], [-2.492, 1.437, -10.596], [-2.334, 7.146, -9.606], [-5.102, 2.77, -9.601], [-0.033, 3.036, -9.608], [-3.429, 5.728, -9.1], [-5.734, -1.519, -9.101], [-5.781, 4.427, -9.093], [-3.293, 2.77, -9.011], [-3.242, 0.078, -9.01], [-0.933, 1.468, -9.015], [-0.667, 7.149, -8.915], [-0.87, 4.476, -8.913], [-5.932, 1.323, -8.913], [-2.528, 4.31, -8.098], [-4.959, -0.031, -8.097], [-7.463, -4.28, -8.097], [-4.984, 5.755, -7.667], [-7.475, 1.439, -7.688], [-2.492, 1.439, -7.54], [-4.214, -1.342, -6.802], [-4.036, 4.321, -6.8], [-6.698, -2.981, -6.799], [-6.5, -0.015, -6.73], [-6.705, 3.009, -6.73], [-1.742, 5.637, -6.73], [-1.519, 0.02, -6.723], [-1.75, 2.989, -6.723], [-4.204, 1.305, -6.72], [0.004, 2.88, -5.896], [-2.491, -1.444, -5.896], [-4.988, 2.879, -5.896], [-5.003, 0.006, -5.293], [-7.473, -4.336, -5.293], [-2.477, 4.329, -5.294], [-3.256, -0.134, -4.503], [-0.748, 1.562, -4.501], [-3.47, 2.887, -4.502], [-5.735, 4.196, -4.5], [-3.258, 5.884, -4.499], [-5.958, -1.448, -4.5], [-0.75, 4.184, -4.485], [-5.74, 1.574, -4.484], [-0.985, 7.191, -4.485], [-2.492, 1.439, -3.657], [-4.984, -2.878, -3.657], [0.0, 5.755, -3.657], [0.0, 2.878, -3.064], [-2.492, -1.439, -3.064], [-4.984, 2.878, -3.064], [-6.72, 0.128, -2.24], [-1.736, 2.75, -2.24], [-6.498, -2.878, -2.24], [-1.736, 0.128, -2.24], [-4.228, -1.567, -2.24], [-1.513, 5.755, -2.24], [-4.228, 4.445, -2.24], [-6.72, 2.75, -2.24], [-4.005, 1.439, -2.24], [-4.984, 0.0, -1.417], [-7.476, -4.316, -1.417], [-2.492, 4.316, -1.417], [-2.492, 1.439, -0.823], [-4.984, 5.755, -0.823], [-7.476, 1.439, -0.823], [-0.757, 1.311, 0.0], [-5.741, -1.311, 0.0], [-0.979, 4.316, 0.0], [-3.249, 5.627, 0.0], [-0.757, 7.322, 0.0], [-3.471, 0.0, 0.0], [-5.741, 1.311, 0.0], [-3.249, 3.006, 0.0], [-5.963, 4.316, 0.0], [0.0, 2.878, 0.823], [-2.492, -1.439, 0.823], [-4.984, 2.878, 0.823], [-4.984, 0.0, 1.417], [-7.476, -4.316, 1.417], [-2.492, 4.316, 1.417], [-4.228, 1.567, 2.24], [-6.72, -0.128, 2.24], [-4.005, -1.439, 2.24], [-6.72, -2.75, 2.24], [-1.736, -0.128, 2.24], [-6.498, 2.878, 2.24], [-1.736, 5.884, 2.24], [-4.228, 4.188, 2.24], [-1.513, 2.878, 2.24], [-2.492, 1.439, 3.064], [-4.984, -2.878, 3.064], [0.0, 5.755, 3.064], [0.0, 2.878, 3.657], [-2.492, -1.439, 3.657], [-4.984, 2.878, 3.657], [-5.738, -1.55, 4.508], [-3.236, 0.122, 4.504], [-5.976, 1.445, 4.486], [-0.765, 7.071, 4.505], [-5.73, 4.455, 4.479], [-0.971, 1.42, 4.505], [-3.248, 2.729, 4.472], [-0.772, 4.449, 4.501], [-3.469, 5.77, 4.492], [-4.982, 0.026, 5.285], [-7.445, -4.322, 5.282], [-2.518, 4.296, 5.27], [-2.458, 1.402, 5.909], [-4.978, -2.824, 5.91], [-0.049, 5.748, 5.902], [-4.004, 4.333, 6.656], [-4.223, 1.311, 6.697], [-6.733, 3.002, 6.703], [-1.724, 2.992, 6.713], [-6.734, -2.987, 6.73], [-6.52, 0.008, 6.756], [-4.202, -1.302, 6.815], [-1.739, 5.69, 6.822], [-1.566, -0.031, 6.882], [-4.979, 2.894, 7.459], [-0.011, 2.873, 7.61], [-2.514, -1.446, 7.867], [-4.968, 0.008, 8.079], [-2.52, 4.393, 8.068], [-0.011, 8.591, 8.102], [-3.459, 2.928, 8.813], [-5.727, 4.251, 8.827], [-5.679, 1.585, 8.935], [-0.852, 4.112, 8.971], [-5.95, -1.344, 9.044], [-0.709, 1.498, 9.036], [-3.302, 5.831, 9.064], [-3.354, -0.042, 9.17], [-0.836, 7.176, 9.16], [-2.464, 1.569, 9.618], [-7.366, 1.221, 9.615], [-5.044, -2.819, 9.735], [-4.883, 3.129, 10.498], [-0.112, 2.769, 10.884], [-0.566, 7.296, 11.476], [-4.028, 0.223, 11.453], [-6.262, 4.934, 11.916], [-2.769, 2.433, 11.909], [-6.739, 0.725, 11.945], [-1.765, 4.761, 12.772], [-5.253, -1.676, 13.023], [-1.355, 0.723, 13.112], [-5.282, 2.654, 13.221], [-2.757, 2.734, 14.661], [-6.644, 0.474, 14.598], [-2.713, 6.978, 14.624], [-6.428, 4.861, 14.679], [-1.496, 0.517, 15.743], [-5.241, -1.614, 15.732], [-1.537, 4.845, 15.779], [-5.245, 2.698, 15.818], [-4.005, 0.527, 16.449], [-0.267, 2.685, 16.538], [-4.001, 4.864, 16.575], [-0.268, 6.997, 16.526], [-2.758, 2.684, 17.288], [-6.49, 0.532, 17.258], [-2.755, 7.015, 17.304], [-6.497, 4.846, 17.286], [-1.544, 0.528, 18.383], [-5.24, -1.588, 18.38], [-1.507, 4.849, 18.424], [-5.238, 2.658, 18.408], [-2.771, 2.654, 19.994], [-6.463, 0.53, 19.994], [-2.781, 7.04, 19.996], [-6.5, 4.856, 19.883], [-1.529, 0.509, 21.077], [-5.262, -1.596, 21.072], [-1.51, 4.849, 21.071], [-5.219, 2.686, 21.072], [-4.004, 0.532, 22.035], [-0.304, 2.684, 21.799], [-3.991, 4.885, 21.794], [-0.24, 6.978, 21.796]]}, "structure_relaxed_in_r2scan": {"lattice_angstrom": [[0.0, 8.633, 0.0], [-7.476, -4.317, 0.0], [-1.519, -0.914, 37.519]], "species": ["Ni", "Ni", "Ni", "Ni", "In", "In", "In", "In", "In", "In", "In", "In", "In", "Ga", "Ga", "Ga", "O", "O", "O", "O", "O", "O", "O", "O", "O", "Ga", "Ga", "Ga", "Ga", "Ga", "Ga", "O", "O", "O", "O", "O", "O", "O", "O", "O", "Ga", "Ga", "Ga", "Ga", "Ga", "Ga", "O", "O", "O", "O", "O", "O", "O", "O", "O", "Ga", "Ga", "Ga", "Ga", "Ga", "Ga", "O", "O", "O", "O", "O", "O", "O", "O", "O", "Ga", "Ga", "Ga", "Ga", "Ga", "Ga", "O", "O", "O", "O", "O", "O", "O", "O", "O", "Ga", "Ga", "Ga", "Ga", "Ga", "Ga", "O", "O", "O", "O", "O", "O", "O", "O", "O", "Ga", "Ga", "Ga", "Ga", "Ga", "Ga", "O", "O", "O", "O", "O", "O", "O", "O", "O", "Ga", "Ga", "Ga", "Ga", "Ga", "Ga", "O", "O", "O", "O", "O", "O", "O", "O", "O", "Ga", "Ga", "Ga", "Ga", "Ga", "Ga", "O", "O", "O", "O", "O", "O", "O", "O", "O", "Ga", "Ga", "Ga", "In", "In", "In", "In", "Ni", "Ni", "Ni", "In", "In", "In", "In", "In", "In", "In", "In", "Ni", "Ni", "Ni", "Ni", "In", "In", "In", "In", "Ni", "Ni", "Ni", "Ni", "In", "In", "In", "In", "In", "In", "In", "In", "Ni", "Ni", "Ni", "Ni", "In", "In", "In", "In"], "cartesian_positions_angstrom": [[-4.985, 5.741, -15.05], [-1.24, 3.622, -14.792], [-1.231, -0.743, -14.813], [-5.003, 1.414, -14.801], [-7.473, 1.44, -13.711], [-3.7, 3.893, -13.669], [-3.995, -0.839, -13.663], [-7.227, -3.062, -13.66], [-1.536, 7.722, -12.175], [-0.904, 3.427, -12.171], [-5.021, 1.828, -12.172], [-4.995, -2.867, -10.848], [-2.499, 1.436, -10.605], [-2.33, 7.146, -9.624], [-5.108, 2.766, -9.619], [-0.04, 3.037, -9.617], [-3.428, 5.734, -9.066], [-5.746, -1.518, -9.055], [-5.781, 4.421, -9.056], [-3.296, 2.772, -8.985], [-3.245, 0.075, -8.985], [-0.939, 1.465, -8.986], [-0.689, 7.147, -8.863], [-0.861, 4.462, -8.866], [-5.926, 1.34, -8.864], [-2.532, 4.313, -8.085], [-4.96, -0.032, -8.083], [-7.462, -4.28, -8.083], [-4.985, 5.755, -7.667], [-7.476, 1.438, -7.673], [-2.493, 1.439, -7.55], [-4.22, -1.342, -6.771], [-4.035, 4.326, -6.771], [-6.699, -2.984, -6.771], [-6.502, -0.01, -6.697], [-6.708, 3.008, -6.697], [-1.744, 5.636, -6.699], [-1.522, 0.029, -6.695], [-1.755, 2.985, -6.696], [-4.2, 1.304, -6.696], [-0.0, 2.878, -5.898], [-2.492, -1.438, -5.898], [-4.984, 2.878, -5.898], [-5.003, 0.005, -5.293], [-7.471, -4.335, -5.293], [-2.478, 4.331, -5.294], [-3.26, -0.134, -4.483], [-0.747, 1.561, -4.483], [-3.47, 2.89, -4.484], [-5.737, 4.195, -4.48], [-3.256, 5.884, -4.481], [-5.959, -1.445, -4.48], [-0.755, 4.184, -4.466], [-5.738, 1.572, -4.466], [-0.984, 7.195, -4.467], [-2.492, 1.439, -3.657], [-4.984, -2.878, -3.657], [0.0, 5.755, -3.657], [0.0, 2.878, -3.064], [-2.492, -1.439, -3.064], [-4.984, 2.878, -3.064], [-6.72, 0.128, -2.24], [-1.736, 2.75, -2.24], [-6.498, -2.878, -2.24], [-1.736, 0.128, -2.24], [-4.228, -1.567, -2.24], [-1.513, 5.755, -2.24], [-4.228, 4.445, -2.24], [-6.72, 2.75, -2.24], [-4.005, 1.439, -2.24], [-4.984, 0.0, -1.417], [-7.476, -4.316, -1.417], [-2.492, 4.316, -1.417], [-2.492, 1.439, -0.823], [-4.984, 5.755, -0.823], [-7.476, 1.439, -0.823], [-0.757, 1.311, 0.0], [-5.741, -1.311, 0.0], [-0.979, 4.316, 0.0], [-3.249, 5.627, 0.0], [-0.757, 7.322, 0.0], [-3.471, 0.0, 0.0], [-5.741, 1.311, 0.0], [-3.249, 3.006, 0.0], [-5.963, 4.316, 0.0], [0.0, 2.878, 0.823], [-2.492, -1.439, 0.823], [-4.984, 2.878, 0.823], [-4.984, 0.0, 1.417], [-7.476, -4.316, 1.417], [-2.492, 4.316, 1.417], [-4.228, 1.567, 2.24], [-6.72, -0.128, 2.24], [-4.005, -1.439, 2.24], [-6.72, -2.75, 2.24], [-1.736, -0.128, 2.24], [-6.498, 2.878, 2.24], [-1.736, 5.884, 2.24], [-4.228, 4.188, 2.24], [-1.513, 2.878, 2.24], [-2.492, 1.439, 3.064], [-4.984, -2.878, 3.064], [0.0, 5.755, 3.064], [0.0, 2.878, 3.657], [-2.492, -1.439, 3.657], [-4.984, 2.878, 3.657], [-5.736, -1.55, 4.489], [-3.238, 0.124, 4.486], [-5.973, 1.442, 4.47], [-0.764, 7.07, 4.486], [-5.736, 4.453, 4.463], [-0.973, 1.421, 4.486], [-3.247, 2.737, 4.456], [-0.77, 4.45, 4.485], [-3.47, 5.769, 4.475], [-4.981, 0.025, 5.288], [-7.45, -4.322, 5.285], [-2.516, 4.3, 5.273], [-2.458, 1.408, 5.908], [-4.978, -2.824, 5.91], [-0.048, 5.748, 5.901], [-4.006, 4.333, 6.636], [-4.221, 1.319, 6.676], [-6.728, 2.998, 6.677], [-1.72, 2.995, 6.688], [-6.733, -2.984, 6.702], [-6.518, 0.011, 6.731], [-4.198, -1.296, 6.782], [-1.746, 5.686, 6.79], [-1.56, -0.029, 6.839], [-4.98, 2.898, 7.465], [-0.007, 2.875, 7.609], [-2.51, -1.441, 7.863], [-4.959, 0.009, 8.066], [-2.518, 4.397, 8.057], [-0.015, 8.591, 8.086], [-3.455, 2.939, 8.801], [-5.739, 4.238, 8.792], [-5.663, 1.58, 8.913], [-0.841, 4.133, 8.931], [-5.944, -1.346, 8.999], [-0.713, 1.501, 8.994], [-3.316, 5.83, 9.031], [-3.332, -0.035, 9.124], [-0.847, 7.171, 9.111], [-2.458, 1.579, 9.625], [-7.356, 1.229, 9.612], [-5.069, -2.829, 9.728], [-4.861, 3.153, 10.501], [-0.124, 2.762, 10.911], [-0.53, 7.284, 11.501], [-4.046, 0.237, 11.476], [-6.225, 4.93, 11.923], [-2.769, 2.431, 11.935], [-6.726, 0.736, 11.958], [-1.751, 4.754, 12.787], [-5.288, -1.659, 13.04], [-1.333, 0.72, 13.123], [-5.273, 2.646, 13.248], [-2.754, 2.719, 14.671], [-6.665, 0.47, 14.597], [-2.719, 6.956, 14.634], [-6.418, 4.852, 14.691], [-1.494, 0.492, 15.768], [-5.234, -1.61, 15.774], [-1.544, 4.826, 15.83], [-5.244, 2.693, 15.87], [-4.005, 0.523, 16.471], [-0.264, 2.668, 16.559], [-4.004, 4.857, 16.603], [-0.27, 6.981, 16.551], [-2.762, 2.673, 17.298], [-6.495, 0.521, 17.27], [-2.761, 7.001, 17.326], [-6.5, 4.824, 17.304], [-1.549, 0.51, 18.414], [-5.247, -1.602, 18.421], [-1.512, 4.834, 18.47], [-5.241, 2.649, 18.454], [-2.772, 2.635, 20.049], [-6.465, 0.521, 20.042], [-2.786, 7.029, 20.05], [-6.505, 4.844, 19.935], [-1.524, 0.502, 21.118], [-5.268, -1.597, 21.116], [-1.506, 4.836, 21.132], [-5.219, 2.683, 21.123], [-4.003, 0.527, 22.109], [-0.3, 2.668, 21.876], [-4.003, 4.876, 21.854], [-0.243, 6.969, 21.864]]}}], "notes_on_the_results": {"notes": ["the search could add or remove atoms at the chemical potentials given, as if from a reservoir, and the interface energy includes what that gained; had the two crystals been their only source, with pure elements left over, the same cells would give 1.45 J/m², or less if those elements reacted in turn"]}, "run_times": ["structure search with the learned potential PET-MAD, 2 runs (142 to 191 atoms): 700 to 815 s each on 16 vCPUs (Intel Xeon).", "r²SCAN relaxation in our DFT code, 2 runs (142 to 191 atoms): 235 to 244 s each on 16 vCPUs (AMD EPYC).", "r²SCAN single point in our DFT code (142 atoms): 1,275 s on 16 vCPUs (AMD EPYC).", "r²SCAN single point in our DFT code (191 atoms): 446 s on 16 vCPUs (AMD EPYC)."]}